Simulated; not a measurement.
{"formula": "TlCeSe2", "space_group": "R-3m", "property": "electric field gradients and quadrupole couplings", "method": {"name": "r²SCAN+rVV10", "program": "dft", "known_error": "In our tests on 74 crystals, none a known magnet or with a U, 83 quadrupole couplings lay typically 10% from the measured ones, but small ones can be far off, and in four salts with nearly degenerate d orbitals Fe's Mössbauer splittings were mostly 1.6 to 3 times too large."}, "notes": ["The gradients are for atoms at rest. Vzz is the tensor's principal value of largest size.", "Spin–orbit coupling is left out, which can move the gradients at and beside Tl and Ce. In our tests it moved some heavy elements' by next to nothing, and Bi's in Bi₂Se₃ by over half.", "We haven't compared a gradient at Tl with measurement, so the known error doesn't cover it.", "The gradients are those of the magnetic state, whose order, uneven filling of the orbitals or slight distortion can give a site a gradient or an asymmetry that the structure's symmetry forbids. Where it makes a site's atoms differ, the largest is given.", "The remaining notes are on the crystal's structure and ground state.", "r²SCAN leaves the 4f electron of trivalent Ce at the Fermi level, which can make an insulator a metal. A partly filled 4f shell has several states in r²SCAN, and a calculation can end in one that is up to 0.1 eV per atom above the lowest.", "r²SCAN+rVV10 can choose the wrong magnetic order, or give one to a crystal that really has none."], "caution": "The crystal's structure or ground state is in some doubt; see the notes after the results.", "structure": {"cell": {"a": 4.336, "c": 22.85}, "sites": [["Tl", "3a", 0, 0, 0], ["Ce", "3b", 0, 0, 0.5], ["Se", "6c", 0, 0, 0.2376]], "relaxed_in": "r²SCAN+rVV10", "starting_structure": "a calculated one from the Open Quantum Materials Database"}, "values": {"sites": {"Tl": {"Vzz_1e21_V_per_m2": -4.62, "asymmetry": 0.0}, "Ce": {"Vzz_1e21_V_per_m2": null}, "Se": {"Vzz_1e21_V_per_m2": 2.64, "asymmetry": 0.01, "Vzz_axis": "along c"}}}, "ground_state": {"method": "r²SCAN+rVV10", "program": "dft", "energy_above_hull_meV_per_atom": 0, "magnetic_order": "antiferromagnetic", "kind_of_order_is_decided_in_this_method": false}, "notes_on_the_results": {"notes": ["In 10²¹ V/m², Vzz comes out as +2.82 (asymmetry 0.05) at Ce. That isn't given as a value, since the f shell may be partly filled, and this calculation can't be relied on for which of its orbitals are filled.", "By Löwdin's projections, Se's p orbital along the axis of Vzz holds 1.52 electrons, and the two across it 1.56 each on average. These counts move charge from anions to cations, so they compare only between sites with like neighbours, and to about 0.03 electron. In our tests an imbalance of under 0.2 electron followed the gradient poorly.", "The remaining notes are on the crystal's structure and ground state.", "The magnetic order is undecided, since the lowest states are too close to rank with confidence.", "Beside the open 4f shell of trivalent Ce, the gap in r²SCAN+rVV10 usually opens at the 4f levels, and one of this size was typically a third of HSE06's in our tests."]}, "run_times": {"this_property": ["r²SCAN+rVV10 single point with electric field gradients (8 atoms, 196 k-points, spin-polarised): 61 s on 16 vCPUs (Intel Xeon).", "r²SCAN+rVV10 single point (8 atoms, 196 k-points, spin-polarised): 28 s on 16 vCPUs (AMD EPYC).", "Together these used 24 vCPU-minutes."]}}